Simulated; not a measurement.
{"formula": "Cs2NaErCl6", "space_group": "Fm-3m", "property": "point defect", "of": {"defect": "Na on Cs's site"}, "method": {"name": "HSE06 supercell at one k-point, with the atoms held where r²SCAN+rVV10 left them after a search in PBEsol, and corrected for its size", "program": "VASP 6.6.1, with our DFT code for the band gap and the permittivities, and pydefect 0.10.1 for the correction"}, "notes": ["Charges from +2 to −2 were calculated, in a supercell of 50 atoms whose images lie 10.6 Å apart. There, at one mean-value k-point, away from Γ, VASP relaxed 21 defect structures with PBEsol, and then, with r²SCAN+rVV10, the best at each charge that the defect held. A relaxation stops, often at its first step in the second functional, once it is predicted to gain under 4 meV more in the first or 8 meV in the second, and that gain is counted. One that runs out of steps may have up to 50 meV left. The size correction (after Kumagai and Oba) uses a static permittivity of 7.1.", "An electron that might trap itself beside it wasn't sought.", "The remaining notes are on the crystal's structure and ground state.", "Er is calculated as trivalent, with its 4f electrons held in the core, so their moment and levels are left out. Its PAW file is pslibrary's, regenerated with an added f projector that was set by agreement with VASP.", "The gap in r²SCAN+rVV10 is usually too narrow, but the 4f levels that are left out, above all Pr's and Tb's, can really lie inside a wide gap, and make the real one narrower still."], "caution": "Some of these results are doubtful; see the notes after them.", "structure": {"cell": {"a": 10.59}, "sites": [["Cs", "8c", 0.25, 0.25, 0.25], ["Na", "4a", 0, 0, 0], ["Er", "4b", 0.5, 0.5, 0.5], ["Cl", "24e", 0.2555, 0, 0]], "relaxed_in": "r²SCAN+rVV10", "starting_structure": "a calculated one from the Materials Project"}, "values": {"stable_charges": null, "transition_levels": null}, "ground_state": {"method": "r²SCAN+rVV10", "program": "our DFT code", "energy_above_hull_meV_per_atom": 0, "magnetic_order_without_4f_moments": "none"}, "notes_on_the_results": {"notes": ["VASP then ran HSE06 on five of the defect's structures and on the perfect cell, with the atoms held. Those are the states that were stable in r²SCAN or might become so, and the hybrid hasn't tested any other charge. The valence-band top is the perfect cell's highest level, moved by r²SCAN's step from its k-point to the true top, and the gap of 6.7 eV is HSE06's by our DFT code. The 4f electrons of Er are held in the core, so any band edge, level or trapping that they would bring is left out.", "Its levels in HSE06 aren't settled, since the study in r²SCAN, with self-interaction taken out, traps a hole on it, and the hybrid binds it less than that study does, and by under 0.6 eV if at all, on a structure from that study.", "Counting from the valence-band top, the study from r²SCAN+rVV10's energies, in the same gap, has (+1/0) at 1.05 eV; (0/−1) at 6.57 eV. That study's energy at a charge of +1 isn't plain r²SCAN's, whose self-interaction tends to spread a carrier. The trapped hole's energy is taken from its orbital, as calculated in the same structure without that carrier. Not all of that study's levels are settled.", "These further numbers aren't settled. By HSE06's own states, at +2, +1, 0, −1 and −2, the metastable (+1/0) lies 0.18 eV above the valence-band top, (+2/0) lies 0.43 eV above the valence-band top and (0/−1) lies 0.06 eV below the conduction-band bottom."], "on_the_method": {"known_error": "This sort of defect wasn't checked systematically, but donors' levels deeper than 0.1 eV were 0.3 eV from measured ones on average, and anion vacancies' 0.5 eV."}}, "run_times": {"this_property": ["Our DFT code, r²SCAN single point, 2 runs (10 atoms): 7 s (3×3×3 k-mesh) and 7 s (5×5×5 k-mesh) on 4 vCPUs (AMD EPYC).", "Our DFT code, r²SCAN single point with band energies, 3 runs (10 atoms): from 7 s (3×3×3 k-mesh, bands at 2 k-points) to 10 s (3×3×3 k-mesh, bands at 20 k-points) on 4 vCPUs (AMD EPYC), summing to 26 s.", "Our DFT code, HSE06 single point (10 atoms, 16 k-points): 16 s on 16 vCPUs (AMD EPYC).", "Our DFT code, r²SCAN DFPT Γ-point phonons, permittivity and Born charges with their ground state (10 atoms, 3×3×3 k-mesh, 4×4×4 k-mesh for the field's response in a reduced basis, 10×10×10 k-mesh for the sum of the electric susceptibility): 4.0 min on 4 vCPUs (AMD EPYC).", "pydefect, finite-size charge corrections, 38 runs: 2 to 4 s each on 4 vCPUs, summing to 1.7 min.", "Its runs, timed or not, include those on the perfect crystal, and the semilocal search for the defect's structures."]}}